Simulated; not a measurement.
{"material": "ErS on 6H-SiC(0001)", "family": "contacts to silicon carbide", "design": {"semiconductor": "6H-SiC", "face": "(0001)", "contact": "ErS"}, "name": "ErS on 6H-SiC(0001)", "semiconductor": "6H-SiC", "semiconductor_face": "(0001)", "contact": "ErS", "contact_structure": "relaxed from COD 1527342", "contact_space_group": "Fm-3m", "spin": "none, so any magnetic order is left out", "terminating_element": null, "segregated_element": null, "method": "Periodic cells of alternating semiconductor and contact, each with two interfaces and its own orientation of the contact, which takes the strain. The learned potential PET-MAD chose each cell's endings and arrangement. Our DFT code then relaxed all but the semiconductor's middle in r²SCAN (PAW, 480 eV). A barrier joins r²SCAN's Fermi level to the bulk's HSE06 band edges through the electrostatic potential in that middle, with spin–orbit coupling in the valence edge. It is the named face's, and the interface energy is the mean of that face's and the opposite one's. The interface energy is against the bulk semiconductor and the strained contact, whose strain energy is the learned potential's, at the chemical potentials given, which are in the middle of any range that is left free, and against the pure element for any added atoms. That with no reservoir has each cell at the potentials that favour it least, of those that the two crystals allow. A relaxation has settled once its forces are under 0.12 eV/Å and the next step promises under 0.03 eV, or once they are under 0.35 eV/Å and two steps have gained under 0.03 eV.", "check_against_measurements": {"summary": "This method failed its comparison with measurements on such contacts. Against 8 published barriers of cleanly laid or reacted contacts on bare 6H-SiC, it was 0.39 eV off (root mean square), and 0.18 eV too high on average. Seven more, on oxygen-covered 3C-SiC, were 0.71 eV too low. Over all 15, the difference between two contacts was 0.51 eV off, which is worse than the 0.41 eV of predicting none, and had the right sign in only 12 of 23 pairs that differ by 0.2 eV or more. Most compounds, and interface energies, are unchecked. The calculated gaps are 0.11 to 0.14 eV under the measured ones in Hara's thesis (Kyoto University). So these values are this method's, and aren't known to be a real contact's.", "properties": {}}, "known_limit": "Where our DFT code holds a lanthanide's 4f shell in the core, it uses pslibrary's PAW files with an added f projector. That projector was set by agreement with VASP, so a repeat in VASP isn't wholly independent.", "notes": ["on this polar face the barrier is rough, as the potential's slope in the semiconductor's middle is followed in a straight line to the face", "the 4f electrons of Er are held in the core, as for a trivalent atom", "every interface is clean and at 0 K; the search lets the outer 3 to 4 Å of each crystal mix, which for a reactive metal can take up most or all of the contact, as that may be only 11 Å thick", "the search is short and can miss the lowest arrangement, and the barriers have no image lowering or band bending", "the k-mesh is shifted to leave out the zone's centre, so states at a band's very edge aren't sampled; a negative barrier means that the Fermi level lies in the band, and its size is rough", "VASP supplied the band edges' small steps from the k-mesh to the true extrema, and the spin–orbit shift", "the learned potential was given Y in place of Er", "the search could add or remove outer atoms, so the element that meets the contact needn't be the one that usually ends this face"], "electron_barrier_eV": 0.94, "hole_barrier_eV": 1.96, "hse06_band_gap_eV": 2.91, "interface_energy_J_per_m2": 1.65, "interface_energy_with_no_reservoir_J_per_m2": 1.98, "values_are": "means over the cells", "cells_without_a_result": 0, "barrier_standard_error_eV": 0.25, "barrier_standard_error_is": "from these cells' scatter", "chemical_potentials_against_the_elements_eV": {"Si": -0.36, "C": -0.36, "Er": -2.24, "S": -2.24}, "cells": [{"contact_face": "(100)", "contact_strains_percent": [1.8, -2.0], "area_angstrom2": 73.8, "formula": "C81Er25S25Si81", "electron_barrier_eV": 1.19, "hole_barrier_eV": 1.71, "interface_energy_J_per_m2": 1.46, "rough_electron_barrier_at_the_opposite_face_eV": 2.68, "k_mesh": [6, 2, 1], "largest_force_eV_per_angstrom": 0.089, "relaxation_settled": true, "thickest_mixed_layer_angstrom": 0.0, "contact_atoms": 50, "contact_atoms_over_3.6_angstrom_from_the_semiconductors": 30, "structure_from_the_learned_potential": {"lattice_angstrom": [[0.0, 5.329, 0.0], [-13.845, -2.664, 0.0], [1.805, -2.013, 38.344]], "species": ["S", "S", "S", "S", "S", "Er", "Er", "Er", "Er", "Er", "S", "S", "S", "S", "S", "Er", "Er", "Er", "Er", "Er", "C", "C", "C", "C", "C", "C", "C", "C", "C", "Si", "Si", "Si", "Si", "Si", "Si", "Si", "Si", "Si", "C", "C", "C", "C", "C", "C", "C", "C", "C", "Si", "Si", "Si", "Si", "Si", "Si", "Si", "Si", "Si", "C", "C", "C", "C", "C", "C", "C", "C", "C", "Si", "Si", "Si", "Si", "Si", "Si", "Si", "Si", "Si", "C", "C", "C", "C", "C", "C", "C", "C", "C", "Si", "Si", "Si", "Si", "Si", "Si", "Si", "Si", "Si", "C", "C", "C", "C", "C", "C", "C", "C", "C", "Si", "Si", "Si", "Si", "Si", "Si", "Si", "Si", "Si", "C", "C", "C", "C", "C", "C", "C", "C", "C", "Si", "Si", "Si", "Si", "Si", "Si", "Si", "Si", "Si", "C", "C", "C", "C", "C", "C", "C", "C", "C", "Si", "Si", "Si", "Si", "Si", "Si", "Si", "Si", "Si", "C", "C", "C", "C", "C", "C", "C", "C", "C", "Si", "Si", "Si", "Si", "Si", "Si", "Si", "Si", "Si", "C", "C", "C", "C", "C", "C", "C", "C", "C", "Si", "Si", "Si", "Si", "Si", "Si", "Si", "Si", "Si", "Er", "Er", "Er", "Er", "Er", "S", "S", "S", "S", "S", "Er", "Er", "Er", "Er", "Er", "S", "S", "S", "S", "S", "Er", "Er", "Er", "Er", "Er", "S", "S", "S", "S", "S"], "cartesian_positions_angstrom": [[-12.622, -0.311, -16.152], [-4.316, 2.353, -16.156], [-7.083, -0.314, -16.152], [-9.854, 2.35, -16.153], [-1.547, 5.006, -16.148], [-12.622, 2.352, -16.137], [-4.316, -0.312, -16.14], [-9.854, -0.315, -16.126], [-7.084, 2.349, -16.124], [-1.547, 2.341, -16.1], [-12.629, 2.398, -13.427], [-4.307, -0.268, -13.43], [-9.811, -0.315, -13.415], [-7.125, 2.349, -13.413], [-1.543, 2.294, -13.402], [-1.545, 4.937, -12.425], [-9.918, 2.357, -12.389], [-7.02, -0.31, -12.389], [-12.559, -0.211, -12.263], [-4.377, 2.455, -12.263], [-6.124, 3.589, -10.462], [-10.802, 0.925, -10.461], [-3.061, 3.55, -10.447], [-0.02, 3.549, -10.446], [-4.635, 0.952, -10.393], [-12.291, -1.713, -10.393], [-9.206, 3.497, -10.38], [-7.72, 0.831, -10.378], [-1.54, 0.813, -10.34], [-4.602, -0.834, -9.842], [-12.325, 1.831, -9.842], [-10.736, -0.866, -9.824], [-6.191, 1.797, -9.823], [-3.046, 1.756, -9.777], [-0.035, 1.756, -9.775], [-7.704, -0.942, -9.737], [-9.222, 1.723, -9.738], [-1.54, 4.382, -9.709], [-4.611, -0.881, -7.897], [-12.315, 1.783, -7.896], [-10.757, -0.878, -7.885], [-6.166, 1.787, -7.885], [-3.077, 1.778, -7.862], [-0.003, 1.779, -7.861], [-9.238, 1.764, -7.843], [-7.686, -0.901, -7.843], [-1.54, 4.421, -7.826], [-12.302, 0.008, -7.27], [-4.622, 2.672, -7.27], [-10.779, 2.67, -7.263], [-6.145, 0.007, -7.263], [-3.085, -0.002, -7.246], [-13.84, -2.666, -7.246], [-9.231, -0.01, -7.233], [-7.694, 2.654, -7.233], [-1.541, 2.649, -7.222], [-12.306, 0.002, -5.354], [-9.23, -0.004, -5.334], [-10.773, 2.666, -5.351], [-6.152, 0.002, -5.35], [-7.694, 2.66, -5.334], [-3.08, -0.001, -5.342], [-4.618, 2.667, -5.353], [0.001, -0.001, -5.342], [-1.54, 2.659, -5.328], [0.004, 1.776, -4.726], [-10.772, -0.889, -4.728], [-12.306, 1.775, -4.729], [-7.689, -0.889, -4.726], [-9.235, 1.776, -4.726], [-4.617, 4.44, -4.729], [-6.152, 1.776, -4.728], [-1.539, 4.44, -4.726], [-3.083, 1.775, -4.726], [0.0, 1.776, -2.831], [-10.768, -0.888, -2.831], [-12.307, 1.776, -2.831], [-7.692, -0.888, -2.831], [-9.23, 1.776, -2.831], [-4.615, 4.441, -2.831], [-6.153, 1.776, -2.831], [-1.538, 4.441, -2.831], [-3.077, 1.776, -2.831], [-1.538, 0.888, -2.204], [-12.307, -1.776, -2.204], [0.0, 3.553, -2.204], [-9.23, -1.776, -2.204], [-10.768, 0.888, -2.204], [-6.153, 3.553, -2.204], [-7.692, 0.888, -2.204], [-3.077, 3.553, -2.204], [-4.615, 0.888, -2.204], [-1.538, 0.888, -0.317], [-12.307, -1.776, -0.317], [0.0, 3.553, -0.317], [-9.23, -1.776, -0.317], [-10.768, 0.888, -0.317], [-6.153, 3.553, -0.317], [-7.692, 0.888, -0.317], [-3.077, 3.553, -0.317], [-4.615, 0.888, -0.317], [-12.307, 0.0, 0.314], [-9.23, 0.0, 0.314], [-10.768, 2.664, 0.314], [-6.153, 0.0, 0.314], [-7.692, 2.664, 0.314], [-3.077, 0.0, 0.314], [-4.615, 2.664, 0.314], [0.0, 0.0, 0.314], [-1.538, 2.664, 0.314], [-12.307, 0.0, 2.206], [-9.23, 0.0, 2.206], [-10.768, 2.664, 2.206], [-6.153, 0.0, 2.206], [-7.692, 2.664, 2.206], [-3.077, 0.0, 2.206], [-4.615, 2.664, 2.206], [0.0, 0.0, 2.206], [-1.538, 2.664, 2.206], [-1.538, 0.888, 2.831], [-12.307, -1.776, 2.831], [0.0, 3.553, 2.831], [-9.23, -1.776, 2.831], [-10.768, 0.888, 2.831], [-6.153, 3.553, 2.831], [-7.692, 0.888, 2.831], [-3.077, 3.553, 2.831], [-4.615, 0.888, 2.831], [-1.539, 0.89, 4.72], [-12.306, -1.776, 4.721], [0.0, 3.554, 4.72], [-9.23, -1.776, 4.721], [-10.768, 0.889, 4.722], [-6.152, 3.554, 4.72], [-7.692, 0.889, 4.72], [-3.076, 3.553, 4.721], [-4.616, 0.888, 4.721], [-0.0, 1.777, 5.348], [-10.768, -0.889, 5.351], [-12.306, 1.777, 5.349], [-7.69, -0.887, 5.349], [-9.231, 1.777, 5.349], [-4.613, 4.441, 5.35], [-6.154, 1.778, 5.349], [-1.537, 4.442, 5.349], [-3.078, 1.776, 5.35], [-7.688, -0.883, 7.236], [-0.004, 1.781, 7.235], [-1.534, 4.446, 7.236], [-6.159, 1.782, 7.237], [-9.233, 1.779, 7.237], [-12.306, 1.779, 7.237], [-4.609, 4.442, 7.239], [-3.083, 1.776, 7.24], [-10.769, -0.891, 7.243], [-1.545, 2.67, 7.864], [-6.146, 0.006, 7.866], [-9.227, 0.003, 7.866], [-12.31, 0.003, 7.867], [-7.699, 2.671, 7.872], [-13.84, 2.671, 7.872], [-4.624, 2.666, 7.872], [-3.069, 0.0, 7.872], [-10.77, 2.659, 7.876], [-1.564, 2.671, 9.754], [-6.131, 0.01, 9.756], [-7.715, 2.676, 9.766], [-13.834, 2.676, 9.766], [-9.227, -0.001, 9.76], [-12.313, 0.001, 9.761], [-4.638, 2.66, 9.776], [-3.06, -0.008, 9.777], [-10.773, 2.642, 9.781], [-10.769, -0.903, 10.387], [-7.664, -0.875, 10.414], [-3.1, 1.772, 10.412], [-0.03, 1.789, 10.416], [-4.599, 4.438, 10.422], [-6.201, 1.776, 10.431], [-1.498, 4.434, 10.433], [-12.322, 1.766, 10.45], [-9.227, 1.763, 10.45], [-10.81, 2.94, 12.971], [-2.56, 0.302, 12.99], [-5.224, 2.968, 13.011], [-8.077, 0.387, 13.116], [-13.569, 0.398, 13.129], [-5.302, 0.316, 13.914], [-2.492, 2.979, 13.913], [-8.04, 3.029, 13.914], [-13.599, -2.294, 13.922], [-10.822, 0.307, 13.937], [-8.054, 3.003, 16.647], [-13.587, -2.326, 16.652], [-5.28, 0.335, 16.652], [-2.514, 2.999, 16.651], [-10.82, 0.336, 16.67], [-13.59, 0.34, 16.57], [-8.05, 0.339, 16.567], [-5.282, 3.0, 16.575], [-2.514, 0.335, 16.576], [-10.821, 3.001, 16.581], [-10.817, 3.001, 19.384], [-8.051, 0.336, 19.379], [-2.513, 0.336, 19.38], [-13.586, 0.335, 19.381], [-5.279, 3.0, 19.382], [-8.047, 3.002, 19.424], [-5.282, 0.336, 19.426], [-13.588, -2.329, 19.434], [-10.819, 0.338, 19.429], [-2.51, 3.002, 19.419]]}, "structure_relaxed_in_r2scan": {"lattice_angstrom": [[0.0, 5.329, 0.0], [-13.845, -2.664, 0.0], [1.806, -2.021, 37.998]], "species": ["S", "S", "S", "S", "S", "Er", "Er", "Er", "Er", "Er", "S", "S", "S", "S", "S", "Er", "Er", "Er", "Er", "Er", "C", "C", "C", "C", "C", "C", "C", "C", "C", "Si", "Si", "Si", "Si", "Si", "Si", "Si", "Si", "Si", "C", "C", "C", "C", "C", "C", "C", "C", "C", "Si", "Si", "Si", "Si", "Si", "Si", "Si", "Si", "Si", "C", "C", "C", "C", "C", "C", "C", "C", "C", "Si", "Si", "Si", "Si", "Si", "Si", "Si", "Si", "Si", "C", "C", "C", "C", "C", "C", "C", "C", "C", "Si", "Si", "Si", "Si", "Si", "Si", "Si", "Si", "Si", "C", "C", "C", "C", "C", "C", "C", "C", "C", "Si", "Si", "Si", "Si", "Si", "Si", "Si", "Si", "Si", "C", "C", "C", "C", "C", "C", "C", "C", "C", "Si", "Si", "Si", "Si", "Si", "Si", "Si", "Si", "Si", "C", "C", "C", "C", "C", "C", "C", "C", "C", "Si", "Si", "Si", "Si", "Si", "Si", "Si", "Si", "Si", "C", "C", "C", "C", "C", "C", "C", "C", "C", "Si", "Si", "Si", "Si", "Si", "Si", "Si", "Si", "Si", "C", "C", "C", "C", "C", "C", "C", "C", "C", "Si", "Si", "Si", "Si", "Si", "Si", "Si", "Si", "Si", "Er", "Er", "Er", "Er", "Er", "S", "S", "S", "S", "S", "Er", "Er", "Er", "Er", "Er", "S", "S", "S", "S", "S", "Er", "Er", "Er", "Er", "Er", "S", "S", "S", "S", "S"], "cartesian_positions_angstrom": [[-12.62, -0.311, -16.186], [-4.313, 2.354, -16.177], [-7.083, -0.314, -16.163], [-9.853, 2.351, -16.174], [-1.544, 5.003, -16.168], [-12.615, 2.352, -16.035], [-4.319, -0.312, -16.023], [-9.847, -0.313, -16.012], [-7.088, 2.35, -16.016], [-1.546, 2.34, -15.962], [-12.612, 2.418, -13.452], [-4.322, -0.246, -13.444], [-9.785, -0.314, -13.426], [-7.152, 2.348, -13.427], [-1.541, 2.272, -13.407], [-1.543, 4.904, -12.35], [-9.915, 2.354, -12.32], [-7.023, -0.314, -12.323], [-12.487, -0.156, -12.121], [-4.444, 2.509, -12.118], [-6.123, 3.581, -10.478], [-10.801, 0.917, -10.478], [-3.053, 3.559, -10.454], [-0.025, 3.559, -10.454], [-4.638, 0.938, -10.399], [-12.284, -1.727, -10.402], [-9.201, 3.499, -10.389], [-7.721, 0.834, -10.387], [-1.539, 0.812, -10.347], [-4.6, -0.835, -9.815], [-12.324, 1.829, -9.815], [-10.728, -0.878, -9.802], [-6.195, 1.786, -9.801], [-3.036, 1.752, -9.772], [-0.042, 1.751, -9.772], [-7.705, -0.943, -9.727], [-9.217, 1.721, -9.728], [-1.539, 4.388, -9.686], [-4.609, -0.881, -7.892], [-12.313, 1.784, -7.892], [-10.756, -0.877, -7.882], [-6.166, 1.788, -7.882], [-3.077, 1.78, -7.866], [-0.0, 1.78, -7.867], [-9.239, 1.764, -7.847], [-7.684, -0.901, -7.847], [-1.539, 4.422, -7.822], [-12.302, 0.008, -7.263], [-4.62, 2.673, -7.262], [-10.778, 2.67, -7.256], [-6.144, 0.006, -7.256], [-3.083, 0.0, -7.24], [-13.839, -2.664, -7.241], [-9.23, -0.008, -7.231], [-7.692, 2.656, -7.23], [-1.539, 2.651, -7.221], [-12.305, 0.003, -5.352], [-9.228, -0.003, -5.336], [-10.77, 2.667, -5.349], [-6.152, 0.002, -5.349], [-7.694, 2.662, -5.336], [-3.078, 0.001, -5.341], [-4.617, 2.667, -5.351], [0.001, 0.001, -5.341], [-1.538, 2.658, -5.329], [0.004, 1.776, -4.724], [-10.77, -0.888, -4.727], [-12.306, 1.777, -4.727], [-7.689, -0.888, -4.724], [-9.233, 1.776, -4.724], [-4.616, 4.441, -4.727], [-6.152, 1.776, -4.726], [-1.538, 4.441, -4.725], [-3.081, 1.776, -4.724], [0.0, 1.776, -2.831], [-10.768, -0.888, -2.831], [-12.307, 1.776, -2.831], [-7.692, -0.888, -2.831], [-9.23, 1.776, -2.831], [-4.615, 4.441, -2.831], [-6.153, 1.776, -2.831], [-1.538, 4.441, -2.831], [-3.077, 1.776, -2.831], [-1.538, 0.888, -2.204], [-12.307, -1.776, -2.204], [0.0, 3.553, -2.204], [-9.23, -1.776, -2.204], [-10.768, 0.888, -2.204], [-6.153, 3.553, -2.204], [-7.692, 0.888, -2.204], [-3.077, 3.553, -2.204], [-4.615, 0.888, -2.204], [-1.538, 0.888, -0.317], [-12.307, -1.776, -0.317], [0.0, 3.553, -0.317], [-9.23, -1.776, -0.317], [-10.768, 0.888, -0.317], [-6.153, 3.553, -0.317], [-7.692, 0.888, -0.317], [-3.077, 3.553, -0.317], [-4.615, 0.888, -0.317], [-12.307, 0.0, 0.314], [-9.23, 0.0, 0.314], [-10.768, 2.664, 0.314], [-6.153, 0.0, 0.314], [-7.692, 2.664, 0.314], [-3.077, 0.0, 0.314], [-4.615, 2.664, 0.314], [0.0, 0.0, 0.314], [-1.538, 2.664, 0.314], [-12.307, 0.0, 2.206], [-9.23, 0.0, 2.206], [-10.768, 2.664, 2.206], [-6.153, 0.0, 2.206], [-7.692, 2.664, 2.206], [-3.077, 0.0, 2.206], [-4.615, 2.664, 2.206], [0.0, 0.0, 2.206], [-1.538, 2.664, 2.206], [-1.538, 0.888, 2.831], [-12.307, -1.776, 2.831], [0.0, 3.553, 2.831], [-9.23, -1.776, 2.831], [-10.768, 0.888, 2.831], [-6.153, 3.553, 2.831], [-7.692, 0.888, 2.831], [-3.077, 3.553, 2.831], [-4.615, 0.888, 2.831], [-1.541, 0.89, 4.726], [-12.307, -1.776, 4.727], [0.002, 3.555, 4.727], [-9.229, -1.776, 4.727], [-10.769, 0.886, 4.729], [-6.151, 3.555, 4.726], [-7.695, 0.891, 4.727], [-3.074, 3.551, 4.727], [-4.618, 0.887, 4.727], [-0.003, 1.779, 5.346], [-10.768, -0.893, 5.347], [-12.304, 1.778, 5.348], [-7.689, -0.885, 5.346], [-9.234, 1.778, 5.348], [-4.61, 4.439, 5.349], [-6.155, 1.78, 5.348], [-1.538, 4.444, 5.348], [-3.083, 1.774, 5.35], [-7.686, -0.881, 7.236], [-0.005, 1.783, 7.236], [-1.534, 4.448, 7.24], [-6.161, 1.784, 7.238], [-9.236, 1.778, 7.253], [-12.303, 1.779, 7.251], [-4.604, 4.44, 7.251], [-3.088, 1.776, 7.252], [-10.768, -0.895, 7.252], [-1.549, 2.671, 7.864], [-6.143, 0.008, 7.865], [-9.219, -0.0, 7.861], [-12.317, 0.001, 7.858], [-7.697, 2.676, 7.874], [-13.842, 2.675, 7.876], [-4.632, 2.664, 7.877], [-3.064, -0.001, 7.877], [-10.77, 2.656, 7.877], [-1.566, 2.666, 9.741], [-6.125, 0.004, 9.739], [-7.713, 2.677, 9.751], [-13.831, 2.678, 9.755], [-9.214, -0.007, 9.773], [-12.32, -0.006, 9.763], [-4.651, 2.657, 9.809], [-3.044, -0.009, 9.813], [-10.772, 2.641, 9.857], [-10.769, -0.871, 10.248], [-7.633, -0.887, 10.468], [-3.096, 1.789, 10.385], [-0.048, 1.782, 10.471], [-4.601, 4.452, 10.401], [-6.234, 1.746, 10.442], [-1.464, 4.408, 10.442], [-12.36, 1.748, 10.458], [-9.186, 1.752, 10.458], [-10.803, 2.837, 12.726], [-2.567, 0.286, 12.8], [-5.218, 2.974, 12.824], [-7.992, 0.41, 13.029], [-13.626, 0.41, 13.048], [-5.26, 0.314, 13.718], [-2.517, 2.961, 13.711], [-8.043, 3.042, 13.743], [-13.578, -2.29, 13.743], [-10.81, 0.218, 13.636], [-8.046, 3.008, 16.395], [-13.58, -2.325, 16.391], [-5.278, 0.33, 16.4], [-2.504, 2.992, 16.402], [-10.814, 0.309, 16.374], [-13.58, 0.339, 16.264], [-8.045, 0.341, 16.263], [-5.275, 2.994, 16.292], [-2.507, 0.327, 16.296], [-10.814, 2.976, 16.288], [-10.812, 2.998, 19.054], [-8.052, 0.326, 19.052], [-2.51, 0.331, 19.064], [-13.581, 0.323, 19.054], [-5.271, 2.998, 19.065], [-8.044, 2.992, 19.157], [-5.278, 0.333, 19.156], [-13.582, -2.34, 19.165], [-10.816, 0.332, 19.136], [-2.506, 2.995, 19.155]]}}, {"contact_face": "(111)", "contact_strains_percent": [5.8, 5.8], "area_angstrom2": 57.4, "formula": "C62Er19S21Si63", "electron_barrier_eV": 0.69, "hole_barrier_eV": 2.21, "interface_energy_J_per_m2": 1.83, "rough_electron_barrier_at_the_opposite_face_eV": 1.17, "k_mesh": [4, 4, 1], "largest_force_eV_per_angstrom": 0.082, "relaxation_settled": true, "thickest_mixed_layer_angstrom": 0.0, "contact_atoms": 40, "contact_atoms_over_3.6_angstrom_from_the_semiconductors": 29, "structure_from_the_learned_potential": {"lattice_angstrom": [[-1.538, 7.993, 0.0], [-6.153, -5.329, 0.0], [0.506, 1.357, 38.586]], "species": ["Er", "Er", "Er", "Er", "S", "S", "S", "S", "Er", "Er", "Er", "S", "C", "C", "C", "C", "C", "C", "Si", "Si", "Si", "Si", "Si", "Si", "Si", "C", "C", "C", "C", "C", "C", "C", "Si", "Si", "Si", "Si", "Si", "Si", "Si", "C", "C", "C", "C", "C", "C", "C", "Si", "Si", "Si", "Si", "Si", "Si", "Si", "C", "C", "C", "C", "C", "C", "C", "Si", "Si", "Si", "Si", "Si", "Si", "Si", "C", "C", "C", "C", "C", "C", "C", "Si", "Si", "Si", "Si", "Si", "Si", "Si", "C", "C", "C", "C", "C", "C", "C", "Si", "Si", "Si", "Si", "Si", "Si", "Si", "C", "C", "C", "C", "C", "C", "C", "Si", "Si", "Si", "Si", "Si", "Si", "Si", "C", "C", "C", "C", "C", "C", "C", "Si", "Si", "Si", "Si", "Si", "Si", "Si", "C", "Si", "C", "C", "C", "C", "C", "C", "Si", "Si", "Si", "Si", "Si", "Si", "S", "S", "S", "S", "Er", "Er", "Er", "Er", "S", "S", "S", "S", "Er", "Er", "Er", "Er", "S", "S", "S", "S", "Er", "Er", "Er", "Er", "S", "S", "S", "S"], "cartesian_positions_angstrom": [[-1.535, -0.881, -15.577], [-4.619, -3.553, -15.498], [-5.362, 0.442, -15.498], [-2.3, 3.124, -15.498], [-3.791, -1.378, -13.965], [-0.828, 1.317, -13.962], [-1.515, 5.402, -13.973], [-4.607, 2.671, -13.805], [-3.628, 4.97, -12.293], [-7.085, 2.361, -12.3], [-3.111, 0.673, -12.295], [-6.153, -1.778, -10.764], [-3.04, -1.79, -10.419], [-1.571, 0.863, -10.416], [-1.547, 6.254, -10.419], [-6.156, 3.493, -10.394], [-4.565, 0.917, -10.394], [-3.127, 3.581, -10.393], [-6.171, -3.735, -9.77], [-1.686, 4.544, -9.77], [-4.452, -0.812, -9.772], [-1.539, -0.888, -9.763], [-3.066, 1.846, -9.722], [-4.684, 4.414, -9.725], [-6.1, 1.729, -9.724], [-6.158, -3.551, -7.893], [-1.535, 4.442, -7.893], [-4.616, -0.894, -7.894], [-1.54, -0.889, -7.867], [-4.626, 4.441, -7.851], [-3.073, 1.783, -7.849], [-6.151, 1.766, -7.851], [-1.536, 2.668, -7.239], [-4.622, -2.665, -7.24], [-6.152, -0.006, -7.24], [-1.541, 7.984, -7.23], [-3.07, 0.002, -7.23], [-3.084, 5.333, -7.23], [-4.616, 2.664, -7.215], [-4.62, -2.663, -5.35], [-6.154, -0.004, -5.35], [-3.081, -0.002, -5.345], [-4.616, 2.664, -5.336], [-0.001, 0.003, -5.345], [-1.536, 2.666, -5.35], [-3.076, 5.326, -5.345], [-6.154, -3.551, -4.716], [-1.538, 4.439, -4.716], [-4.618, -0.89, -4.716], [-6.154, 1.774, -4.717], [-1.539, -0.889, -4.717], [-3.076, 1.776, -4.717], [-4.617, 4.441, -4.717], [-6.153, -3.553, -2.831], [-1.538, 4.441, -2.831], [-4.615, -0.888, -2.831], [-6.153, 1.776, -2.831], [-1.538, -0.888, -2.831], [-3.077, 1.776, -2.831], [-4.615, 4.441, -2.831], [-1.538, 0.888, -2.204], [-3.077, 3.553, -2.204], [-6.153, -1.776, -2.204], [-1.538, 6.217, -2.204], [-3.077, -1.776, -2.204], [-4.615, 0.888, -2.204], [-6.153, 3.553, -2.204], [-1.538, 0.888, -0.317], [-3.077, 3.553, -0.317], [-6.153, -1.776, -0.317], [-1.538, 6.217, -0.317], [-3.077, -1.776, -0.317], [-4.615, 0.888, -0.317], [-6.153, 3.553, -0.317], [-4.615, -2.664, 0.314], [-6.153, 0.0, 0.314], [-3.077, 0.0, 0.314], [-4.615, 2.664, 0.314], [0.0, 0.0, 0.314], [-1.538, 2.664, 0.314], [-3.077, 5.329, 0.314], [-4.615, -2.664, 2.206], [-6.153, 0.0, 2.206], [-3.077, 0.0, 2.206], [-4.615, 2.664, 2.206], [0.0, 0.0, 2.206], [-1.538, 2.664, 2.206], [-3.077, 5.329, 2.206], [-1.538, 0.888, 2.831], [-3.077, 3.553, 2.831], [-6.153, -1.776, 2.831], [-1.538, 6.217, 2.831], [-3.077, -1.776, 2.831], [-4.615, 0.888, 2.831], [-6.153, 3.553, 2.831], [-1.537, 0.89, 4.73], [-3.079, 3.55, 4.725], [-6.151, -1.775, 4.726], [-1.541, 6.219, 4.725], [-3.076, -1.776, 4.725], [-4.615, 0.889, 4.726], [-6.154, 3.554, 4.72], [-6.149, -3.551, 5.346], [-1.541, 4.44, 5.338], [-4.612, -0.887, 5.345], [-6.153, 1.78, 5.341], [-1.541, -0.888, 5.348], [-3.077, 1.775, 5.35], [-4.618, 4.44, 5.34], [-1.542, 4.436, 7.225], [-6.151, 1.786, 7.234], [-4.61, -0.882, 7.248], [-1.545, -0.889, 7.253], [-6.142, -3.549, 7.251], [-3.074, 1.776, 7.262], [-4.621, 4.442, 7.233], [-3.083, 5.311, 7.856], [-4.599, -2.656, 7.87], [-4.618, 2.676, 7.876], [-6.167, 0.01, 7.842], [-1.526, 2.671, 7.859], [-3.079, 0.002, 7.876], [-1.536, 7.988, 7.854], [-3.092, 5.297, 9.736], [-4.596, 4.45, 10.544], [-6.191, 0.026, 9.705], [-4.605, 2.685, 9.781], [-4.597, -2.637, 9.798], [-1.507, 2.66, 9.77], [-1.549, 7.98, 9.766], [-3.088, 0.002, 9.864], [-6.112, -3.57, 10.309], [-4.7, -0.838, 10.343], [-3.05, 1.817, 10.349], [-1.532, -0.952, 10.325], [-1.544, 4.455, 10.448], [-6.152, 1.775, 10.442], [-5.708, -3.733, 12.497], [-5.171, -0.432, 12.523], [-1.458, -1.368, 12.525], [-2.864, 2.004, 12.562], [-5.438, 2.197, 13.197], [-1.628, 4.332, 13.346], [-3.762, -2.261, 13.69], [-1.211, 0.592, 14.229], [-4.036, 3.974, 15.318], [-7.161, 1.376, 15.357], [-6.414, -2.518, 15.498], [-3.401, -0.057, 15.57], [-2.59, 2.269, 17.054], [-5.671, -0.381, 17.051], [-3.305, 6.204, 17.027], [-6.386, 3.6, 16.976], [-1.793, 4.466, 18.53], [-4.884, 1.822, 18.507], [-1.015, 0.476, 18.496], [-4.104, -2.187, 18.5], [-3.334, 0.038, 20.047], [-6.413, -2.631, 20.051], [-4.099, 4.027, 20.029], [-7.178, 1.361, 20.043], [-2.572, 2.268, 21.584], [-5.639, -0.412, 21.612], [-3.344, 6.236, 21.58], [-6.394, 3.584, 21.578]]}, "structure_relaxed_in_r2scan": {"lattice_angstrom": [[-1.538, 7.993, 0.0], [-6.153, -5.329, 0.0], [0.539, 1.363, 38.185]], "species": ["Er", "Er", "Er", "Er", "S", "S", "S", "S", "Er", "Er", "Er", "S", "C", "C", "C", "C", "C", "C", "Si", "Si", "Si", "Si", "Si", "Si", "Si", "C", "C", "C", "C", "C", "C", "C", "Si", "Si", "Si", "Si", "Si", "Si", "Si", "C", "C", "C", "C", "C", "C", "C", "Si", "Si", "Si", "Si", "Si", "Si", "Si", "C", "C", "C", "C", "C", "C", "C", "Si", "Si", "Si", "Si", "Si", "Si", "Si", "C", "C", "C", "C", "C", "C", "C", "Si", "Si", "Si", "Si", "Si", "Si", "Si", "C", "C", "C", "C", "C", "C", "C", "Si", "Si", "Si", "Si", "Si", "Si", "Si", "C", "C", "C", "C", "C", "C", "C", "Si", "Si", "Si", "Si", "Si", "Si", "Si", "C", "C", "C", "C", "C", "C", "C", "Si", "Si", "Si", "Si", "Si", "Si", "Si", "C", "Si", "C", "C", "C", "C", "C", "C", "Si", "Si", "Si", "Si", "Si", "Si", "S", "S", "S", "S", "Er", "Er", "Er", "Er", "S", "S", "S", "S", "Er", "Er", "Er", "Er", "S", "S", "S", "S", "Er", "Er", "Er", "Er", "S", "S", "S", "S"], "cartesian_positions_angstrom": [[-1.558, -0.853, -15.352], [-4.647, -3.487, -15.35], [-5.351, 0.42, -15.369], [-2.264, 3.135, -15.374], [-3.818, -1.357, -13.899], [-0.812, 1.37, -13.908], [-1.498, 5.402, -13.944], [-4.61, 2.703, -13.767], [-3.598, 5.031, -12.267], [-7.148, 2.364, -12.268], [-3.081, 0.676, -12.276], [-6.153, -1.779, -10.761], [-3.039, -1.798, -10.408], [-1.569, 0.859, -10.412], [-1.548, 6.252, -10.418], [-6.162, 3.489, -10.393], [-4.558, 0.911, -10.398], [-3.124, 3.585, -10.398], [-6.167, -3.743, -9.775], [-1.693, 4.543, -9.778], [-4.442, -0.81, -9.781], [-1.541, -0.892, -9.77], [-3.068, 1.849, -9.737], [-4.684, 4.406, -9.743], [-6.094, 1.728, -9.743], [-6.16, -3.552, -7.89], [-1.533, 4.442, -7.891], [-4.614, -0.896, -7.893], [-1.538, -0.891, -7.857], [-4.625, 4.436, -7.852], [-3.072, 1.784, -7.85], [-6.148, 1.764, -7.853], [-1.537, 2.667, -7.247], [-4.618, -2.668, -7.25], [-6.149, -0.006, -7.249], [-1.539, 7.983, -7.239], [-3.07, -0.0, -7.239], [-3.083, 5.33, -7.239], [-4.616, 2.662, -7.227], [-4.618, -2.664, -5.349], [-6.153, -0.006, -5.348], [-3.08, -0.002, -5.342], [-4.615, 2.663, -5.335], [0.002, 0.002, -5.342], [-1.535, 2.666, -5.347], [-3.074, 5.324, -5.343], [-6.152, -3.552, -4.721], [-1.536, 4.438, -4.721], [-4.617, -0.89, -4.721], [-6.153, 1.773, -4.722], [-1.538, -0.89, -4.723], [-3.075, 1.776, -4.722], [-4.616, 4.44, -4.722], [-6.153, -3.553, -2.831], [-1.538, 4.441, -2.831], [-4.615, -0.888, -2.831], [-6.153, 1.776, -2.831], [-1.538, -0.888, -2.831], [-3.077, 1.776, -2.831], [-4.615, 4.441, -2.831], [-1.538, 0.888, -2.204], [-3.077, 3.553, -2.204], [-6.153, -1.776, -2.204], [-1.538, 6.217, -2.204], [-3.077, -1.776, -2.204], [-4.615, 0.888, -2.204], [-6.153, 3.553, -2.204], [-1.538, 0.888, -0.317], [-3.077, 3.553, -0.317], [-6.153, -1.776, -0.317], [-1.538, 6.217, -0.317], [-3.077, -1.776, -0.317], [-4.615, 0.888, -0.317], [-6.153, 3.553, -0.317], [-4.615, -2.664, 0.314], [-6.153, 0.0, 0.314], [-3.077, 0.0, 0.314], [-4.615, 2.664, 0.314], [0.0, 0.0, 0.314], [-1.538, 2.664, 0.314], [-3.077, 5.329, 0.314], [-4.615, -2.664, 2.206], [-6.153, 0.0, 2.206], [-3.077, 0.0, 2.206], [-4.615, 2.664, 2.206], [0.0, 0.0, 2.206], [-1.538, 2.664, 2.206], [-3.077, 5.329, 2.206], [-1.538, 0.888, 2.831], [-3.077, 3.553, 2.831], [-6.153, -1.776, 2.831], [-1.538, 6.217, 2.831], [-3.077, -1.776, 2.831], [-4.615, 0.888, 2.831], [-6.153, 3.553, 2.831], [-1.538, 0.889, 4.726], [-3.082, 3.549, 4.723], [-6.153, -1.776, 4.724], [-1.542, 6.217, 4.724], [-3.078, -1.778, 4.722], [-4.616, 0.888, 4.725], [-6.156, 3.553, 4.717], [-6.15, -3.552, 5.351], [-1.544, 4.437, 5.344], [-4.614, -0.888, 5.351], [-6.155, 1.78, 5.347], [-1.544, -0.889, 5.35], [-3.078, 1.774, 5.354], [-4.621, 4.438, 5.348], [-1.55, 4.434, 7.225], [-6.156, 1.783, 7.234], [-4.618, -0.884, 7.248], [-1.55, -0.893, 7.248], [-6.145, -3.553, 7.248], [-3.076, 1.774, 7.254], [-4.625, 4.437, 7.238], [-3.088, 5.309, 7.872], [-4.605, -2.659, 7.882], [-4.618, 2.67, 7.887], [-6.177, 0.008, 7.855], [-1.529, 2.667, 7.87], [-3.085, -0.0, 7.88], [-1.544, 7.984, 7.864], [-3.097, 5.3, 9.746], [-4.603, 4.44, 10.552], [-6.201, 0.02, 9.712], [-4.603, 2.672, 9.786], [-4.61, -2.642, 9.808], [-1.513, 2.655, 9.774], [-1.563, 7.977, 9.765], [-3.097, -0.004, 9.853], [-6.127, -3.578, 10.315], [-4.714, -0.84, 10.338], [-3.051, 1.806, 10.352], [-1.546, -0.952, 10.327], [-1.552, 4.448, 10.487], [-6.165, 1.772, 10.465], [-5.664, -3.776, 12.483], [-5.199, -0.416, 12.529], [-1.52, -1.371, 12.527], [-2.848, 2.022, 12.57], [-5.43, 2.237, 13.149], [-1.663, 4.354, 13.362], [-3.795, -2.237, 13.711], [-1.176, 0.594, 14.216], [-3.995, 3.99, 15.22], [-7.135, 1.363, 15.28], [-6.419, -2.514, 15.433], [-3.349, -0.095, 15.532], [-2.614, 2.342, 16.914], [-5.67, -0.365, 16.905], [-3.271, 6.142, 16.913], [-6.297, 3.614, 16.814], [-1.747, 4.47, 18.391], [-4.872, 1.826, 18.355], [-0.979, 0.469, 18.321], [-4.09, -2.187, 18.367], [-3.332, 0.069, 19.86], [-6.414, -2.6, 19.89], [-4.051, 4.007, 19.758], [-7.129, 1.347, 19.824], [-2.539, 2.273, 21.339], [-5.604, -0.393, 21.334], [-3.32, 6.261, 21.322], [-6.371, 3.617, 21.334]]}}], "notes_on_the_results": {"notes": ["the search could add or remove atoms at the chemical potentials given, as if from a reservoir, and the interface energy includes what that gained; had the two crystals been their only source, with pure elements left over, the same cells would give 1.98 J/m², or less if those elements reacted in turn"]}, "run_times": ["structure search with the learned potential PET-MAD, 3 runs (121 to 212 atoms): 528 to 727 s each on 16 vCPUs (AMD EPYC, Intel Xeon).", "r²SCAN relaxation in our DFT code, 2 runs (165 to 212 atoms): 157 to 1,411 s each on 16 vCPUs (Intel Xeon).", "r²SCAN single point in our DFT code (212 atoms): 1,168 s on 16 vCPUs (Intel Xeon).", "r²SCAN single point in our DFT code (165 atoms): 208 s on 16 vCPUs (Intel Xeon)."]}